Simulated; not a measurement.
{"formula": "Li3Mg2ReO6", "space_group": "C2/m", "property": "relaxed structure and formation energy", "method": {"name": "r²SCAN", "program": "dft", "known_error": "On oxides and halides in our tests, it missed measured formation enthalpies by 0.07 eV per atom and volumes by 1% on average. Its competing phases and elements may have used any of our builds. Put on one zero, their energies agreed within 0.13 meV per atom in nine of ten, but about one magnetic run in fifty ended in another state."}, "notes": ["A learned potential took the relaxation's first steps, and DFT finished it. No distortion of lower symmetry was looked for, except any that an order of spins or orbitals brings, so the crystal may be unstable against one.", "The values with spin–orbit coupling rest on a further run, with no atom moved and the spins started along c. All the others leave it out.", "The hull is built from a list of measured and predicted phases of these elements, in the same method. Most of those were relaxed by a learned potential and then loosely by DFT, which in a few left the potential's cell as it was.", "In our tests the cohesive energies of 22 transition metals missed by 0.4 eV per atom on average, and a compound carries its elements' errors in proportion.", "A label such as Li1 counts that element's sites, in the structure's order.", "The formation energy is relative to bcc Li, hcp Mg, hcp Re and O₂ molecules.", "Our list of phases has no other structure of this formula, so none was compared.", "Its gap is called direct or indirect in the zone of the magnetic cell, which is twice as large as the crystal's primitive cell and folds its bands.", "The magnetic orders were compared without spin–orbit coupling, which is strong on Re, and can change which is lowest.", "r²SCAN can choose the wrong magnetic order, or give one to a crystal that really has none."], "caution": "Some of these results are doubtful; see the notes after them.", "structure": {"cell": {"a": 5.146, "b": 8.949, "c": 5.109, "beta": 109.6}, "sites": [["Li", "2a", 0, 0, 0], ["Li", "4g", 0, 0.3293, 0], ["Mg", "4h", 0, 0.1679, 0.5], ["Re", "2d", 0, 0.5, 0.5], ["O", "4i", 0.2589, 0, 0.7251], ["O", "8j", 0.2371, 0.3396, 0.7321]], "relaxed_in": "r²SCAN", "before_relaxation": {"source": "a calculated one from the Open Quantum Materials Database", "space_group": "C2/m", "cell": {"a": 5.156, "b": 8.924, "c": 5.107, "beta": 109.81}, "sites": [["Li", "2a", 0, 0, 0], ["Li", "4g", 0, 0.3323, 0], ["Mg", "4h", 0, 0.1668, 0.5], ["Re", "2d", 0, 0.5, 0.5], ["O", "4i", 0.2553, 0, 0.7293], ["O", "8j", 0.2387, 0.3388, 0.7328]]}}, "values": {"formation_energy_eV_per_atom": -2.316, "energy_above_hull_meV_per_atom": 47, "cohesive_energy_eV_per_atom": 5.04, "band_gap_eV": 0.48, "gap_is_direct": false, "least_direct_gap_eV": 0.52, "density_g_per_cm3": 5.27, "volume_Å3_per_atom": 9.24, "magnetic_order": "antiferromagnetic", "kind_of_order_is_decided_in_this_method": true, "net_moment_μB_per_formula_unit": 0.0, "formation_energy_with_spin_orbit_eV_per_atom": -2.313, "band_gap_with_spin_orbit_eV": 0.47, "dimensions_of_bonding": 3, "is_polar": false, "nearest_neighbours_Å": {"Re–O": 1.95, "Mg–O": 2.07, "Li–O": 2.12}, "neighbours": {"Li1": "6 O (4 at 2.13 and 2 at 2.24 Å) [LiO₆ octahedron, angles 85 to 95°]", "Li2": "6 O (2 at 2.12, 2 at 2.16 and 2 at 2.18 Å) [LiO₆ octahedron, angles 83 to 94°]", "Mg": "6 O (2 at 2.07 and 4 at 2.08 Å) [MgO₆ octahedron, angles 83 to 95°]", "Re": "6 O (2 at 1.95 and 4 at 2.00 Å) [ReO₆ octahedron]", "O1": "1 Re at 1.95 Å, 2 Mg at 2.08 Å and 3 Li (2 at 2.16 and 1 at 2.24 Å)", "O2": "1 Re at 2.00 Å, 2 Mg at 2.07 and 2.08 Å and 3 Li (1 at 2.12, 1 at 2.13 and 1 at 2.18 Å)"}, "shortest_distances_of_other_pairs_Å": {"Li–Mg": 2.93, "Li–Li": 2.94, "Li–Re": 2.96, "Mg–Mg": 2.96, "Mg–Re": 2.97}, "lowest_mixture_of_other_formulas": [{"formula": "Li5ReO6", "space_group": "C2/m", "share_of_atoms": 0.545, "formation_energy_eV_per_atom": -2.145, "structure_is_from": "the Materials Project"}, {"formula": "MgO", "space_group": "Fm-3m", "share_of_atoms": 0.333, "formation_energy_eV_per_atom": -2.973, "structure_is_from": "the Materials Project"}, {"formula": "Li3Re3O8", "space_group": "R3m", "share_of_atoms": 0.106, "formation_energy_eV_per_atom": -1.903, "structure_is_from": "our own calculations"}, {"formula": "Re", "share_of_atoms": 0.015}], "energy_above_that_mixture_meV_per_atom": 47}, "notes_on_the_results": {"notes": ["Through its 6 O, each Li shares edges with 6 Li, 4 Mg and 2 Re, and corners with 4 Mg and 2 Re. Through its 6 O, Mg shares edges with 6 Li, 3 Mg and 3 Re, and corners with 6 Li. Through its 6 O, Re shares edges with 6 Li and 6 Mg, and corners with 6 Li.", "In its magnetic order, a distortion strains the crystal by up to 0.7% and shifts atoms by up to 0.05 Å, which is averaged out in the structure that is given. Before that averaging, Re has 6 O (2 at 1.95, 2 at 1.96 and 2 at 2.03 Å).", "Without a U, the gap in r²SCAN of a compound with moments on an open d shell can be several times too narrow."]}, "run_times": {"relaxation_and_ground_state": ["The learned potential PET-MAD, first guess at the structure, which DFT may not use (12 atoms): 9 s on 4 vCPUs (Intel Xeon).", "r²SCAN single point, 2 runs (12 atoms): 8 s (294 k-points, light settings) and 12 s (100 k-points, spin-polarised) on 4 vCPUs (Intel Xeon).", "r²SCAN single point, 13 runs (spin-polarised): from 9 s (12 atoms, 288 k-points, light settings) to 65 s (24 atoms, 192 k-points) on 16 vCPUs, summing to 4.5 min.", "r²SCAN relaxation, 3 runs (spin-polarised): from 27 s (12 atoms, 360 k-points, 7 steps) to 99 s (24 atoms, 192 k-points, 5 steps) on 16 vCPUs (Intel Xeon), summing to 2.7 min.", "r²SCAN single point with band energies, 4 runs (24 atoms, spin-polarised): from 18 s (60 k-points, bands at 15 k-points) to 53 s (192 k-points, bands at 348 k-points) on 16 vCPUs (Intel Xeon), summing to 2.1 min.", "r²SCAN+SOC single point with band energies (24 atoms, 60 k-points, bands at 15 k-points): 57 s on 16 vCPUs (Intel Xeon).", "Together these used 2.8 vCPU-hours."]}}